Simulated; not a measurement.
{"series": "Monolayers with Zn on the site of a cation beside H as an adatom", "what_changes": "the host", "about": "These values are gathered from the members' own records, and the series may have further members that aren't given here. A pair of members is compared in the methods that have both. The methods disagree on it if two put it in opposite orders, each by more than any stated margin, and it's otherwise too close to tell if one is within that margin. Signs are counted likewise. A percentage is null where the mean size is within the margin. Agreement between methods doesn't show that they're right.", "quantities": [{"quantity": "the neutral defect's formation energy, with every element from its own phase, in eV", "methods_and_checks": ["Plane-wave DFT, of single defects or pairs in free-standing monolayers, in cells of 72 to 252 sites at Γ, with no spin–orbit coupling. Each charge's lowest shape and spin was searched for, and charged cells are corrected to a lone defect. HSE06, r²SCAN+rVV10 and rev-vdW-DF2 are relaxed on their own lattices. The screened hybrid, whose exact exchange follows the sheet's screening, is a single point on HSE06's structure. X_Y is X on a site of Y, v a vacancy, ad an adatom and i an interstitial. The levels missed their lab check, by about 15% of the gap against 12 that were measured on substrates, and ordered those no better than chance. HSE06's type of doping was right in 24 of 26 cases. No formation energy was checked against a measurement."], "members": [{"member": "Zn_Mo–H_ad in MoS₂", "HSE06": 5.26, "r²SCAN+rVV10": 4.88, "rev-vdW-DF2": 5.09}, {"member": "Zn_W–H_ad in WS₂", "HSE06": 5.19, "r²SCAN+rVV10": 4.81, "rev-vdW-DF2": 4.99}, {"member": "Zn_W–H_ad in WSe₂", "note": "At the charge 0 the same atoms were 0.1 eV lower as another defect, in HSE06, which isn't counted.", "HSE06": 4.25, "r²SCAN+rVV10": 3.92, "rev-vdW-DF2": 4.07}, {"member": "Zn_Mo–H_ad in MoSe₂", "HSE06": 4.45, "r²SCAN+rVV10": 4.17, "rev-vdW-DF2": 4.32}, {"member": "Zn_Mo–H_ad in MoTe₂", "note": "At the charge 0 the same atoms were 0.1 eV lower as another defect, in r²SCAN+rVV10, which isn't counted.", "HSE06": 3.23, "r²SCAN+rVV10": 3.07, "rev-vdW-DF2": 3.17}, {"member": "Zn_B–H_ad in h-BN", "note": "The defect bends or strains the whole cell, so its energies depend on the cell's size, and a substrate would change them.", "HSE06": 5.07, "r²SCAN+rVV10": 5.08, "rev-vdW-DF2": 4.96}, {"member": "Zn_In–H_ad in InSe", "note": "At the charge 0 the same atoms were 0.5 eV lower as another defect, in HSE06, which isn't counted.", "HSE06": 0.74, "r²SCAN+rVV10": 0.89, "rev-vdW-DF2": 0.69}, {"member": "Zn_Sn–H_ad in SnS₂", "note": "At the charge 0, r²SCAN+rVV10 has another shape or spin than HSE06, and rev-vdW-DF2 starts from that.", "HSE06": 1.02, "r²SCAN+rVV10": 1.03, "rev-vdW-DF2": 0.91}], "agreement": {"margin": 0.1, "all methods": {"on_each_member's_sign": {"agree": 8, "disagree": 0}, "on_each_pair's_order": {"agree": 25, "disagree": 2, "too_close_to_tell": 1}}, "r²SCAN+rVV10 against HSE06": {"on_each_member's_sign": {"agree": 8, "disagree": 0}, "on_each_pair's_order": {"agree": 25, "disagree": 2, "too_close_to_tell": 1}, "mean_difference": -0.17, "mean_absolute_difference_as_percent_of_the_mean_size": 5.8, "mean_absolute_difference_in_changes_between_members_as_percent_of_their_mean_size": 11.7}, "rev-vdW-DF2 against HSE06": {"on_each_member's_sign": {"agree": 8, "disagree": 0}, "on_each_pair's_order": {"agree": 26, "disagree": 0, "too_close_to_tell": 2}, "mean_difference": -0.126, "mean_absolute_difference_as_percent_of_the_mean_size": 3.5, "mean_absolute_difference_in_changes_between_members_as_percent_of_their_mean_size": 3.2}}}, {"quantity": "the (+1/0) level, in eV above the middle of each method's own gap", "methods_and_checks": ["Plane-wave DFT, of single defects or pairs in free-standing monolayers, in cells of 72 to 252 sites at Γ, with no spin–orbit coupling. Each charge's lowest shape and spin was searched for, and charged cells are corrected to a lone defect. HSE06, r²SCAN+rVV10 and rev-vdW-DF2 are relaxed on their own lattices. The screened hybrid, whose exact exchange follows the sheet's screening, is a single point on HSE06's structure. X_Y is X on a site of Y, v a vacancy, ad an adatom and i an interstitial. The levels missed their lab check, by about 15% of the gap against 12 that were measured on substrates, and ordered those no better than chance. HSE06's type of doping was right in 24 of 26 cases. No formation energy was checked against a measurement."], "members": [{"member": "Zn_Mo–H_ad in MoS₂", "note": "HSE06's gap is 2.22 eV.", "HSE06": -0.82, "screened hybrid": -0.79, "r²SCAN+rVV10": -0.78, "rev-vdW-DF2": -0.72}, {"member": "Zn_W–H_ad in WS₂", "note": "HSE06's gap is 2.36 eV.", "HSE06": -0.88, "screened hybrid": -0.86, "r²SCAN+rVV10": -0.83, "rev-vdW-DF2": -0.79}, {"member": "Zn_W–H_ad in WSe₂", "note": "HSE06's gap is 2.08 eV. At the charge 0 the same atoms were 0.1 eV lower as another defect, in HSE06, which isn't counted.", "HSE06": -0.98, "screened hybrid": -0.95, "r²SCAN+rVV10": -0.9, "rev-vdW-DF2": -0.79}, {"member": "Zn_Mo–H_ad in MoSe₂", "note": "HSE06's gap is 1.98 eV.", "HSE06": -0.85, "screened hybrid": -0.81, "r²SCAN+rVV10": -0.78, "rev-vdW-DF2": -0.73}, {"member": "Zn_Mo–H_ad in MoTe₂", "note": "HSE06's gap is 1.57 eV. At the charge +1, r²SCAN+rVV10 has another shape or spin than HSE06, and rev-vdW-DF2 starts from that. At the charge 0 the same atoms were 0.1 eV lower as another defect, in r²SCAN+rVV10, which isn't counted.", "HSE06": -0.69, "screened hybrid": -0.63, "r²SCAN+rVV10": -0.61, "rev-vdW-DF2": -0.51}, {"member": "Zn_B–H_ad in h-BN", "note": "HSE06's gap is 5.67 eV.", "HSE06": -3.3, "screened hybrid": -3.29, "r²SCAN+rVV10": -3.11}, {"member": "Zn_In–H_ad in InSe", "note": "HSE06's gap is 2.27 eV. At the charge 0 the same atoms were 0.5 eV lower as another defect, in HSE06, which isn't counted.", "HSE06": -1.04, "screened hybrid": -1.04, "r²SCAN+rVV10": -1.11, "rev-vdW-DF2": -0.89}, {"member": "Zn_Sn–H_ad in SnS₂", "note": "HSE06's gap is 2.52 eV. At the charge 0, r²SCAN+rVV10 has another shape or spin than HSE06, and rev-vdW-DF2 starts from that. In HSE06 the charge 0 is never the lowest (negative U).", "HSE06": 0.0, "screened hybrid": -0.15, "r²SCAN+rVV10": -0.38, "rev-vdW-DF2": -0.21}], "agreement": {"margin": 0.1, "all methods": {"on_each_member's_sign": {"agree": 7, "disagree": 0, "too_close_to_tell": 1}, "on_each_pair's_order": {"agree": 20, "disagree": 0, "too_close_to_tell": 8}}, "screened hybrid against HSE06": {"on_each_member's_sign": {"agree": 7, "disagree": 0, "too_close_to_tell": 1}, "on_each_pair's_order": {"agree": 23, "disagree": 0, "too_close_to_tell": 5}, "mean_difference": 0.005, "mean_absolute_difference_as_percent_of_the_mean_size": 4.0, "mean_absolute_difference_in_changes_between_members_as_percent_of_their_mean_size": 6.9}, "r²SCAN+rVV10 against HSE06": {"on_each_member's_sign": {"agree": 7, "disagree": 0, "too_close_to_tell": 1}, "on_each_pair's_order": {"agree": 23, "disagree": 0, "too_close_to_tell": 5}, "mean_difference": 0.0075, "mean_absolute_difference_as_percent_of_the_mean_size": 11.2, "mean_absolute_difference_in_changes_between_members_as_percent_of_their_mean_size": 19.2}, "rev-vdW-DF2 against HSE06": {"on_each_member's_sign": {"agree": 6, "disagree": 0, "too_close_to_tell": 1}, "on_each_pair's_order": {"agree": 13, "disagree": 0, "too_close_to_tell": 8}, "mean_difference": 0.0886, "mean_absolute_difference_as_percent_of_the_mean_size": 19.8, "mean_absolute_difference_in_changes_between_members_as_percent_of_their_mean_size": 38.0}}}, {"quantity": "the (0/-1) level, in eV above the middle of each method's own gap", "methods_and_checks": ["Plane-wave DFT, of single defects or pairs in free-standing monolayers, in cells of 72 to 252 sites at Γ, with no spin–orbit coupling. Each charge's lowest shape and spin was searched for, and charged cells are corrected to a lone defect. HSE06, r²SCAN+rVV10 and rev-vdW-DF2 are relaxed on their own lattices. The screened hybrid, whose exact exchange follows the sheet's screening, is a single point on HSE06's structure. X_Y is X on a site of Y, v a vacancy, ad an adatom and i an interstitial. The levels missed their lab check, by about 15% of the gap against 12 that were measured on substrates, and ordered those no better than chance. HSE06's type of doping was right in 24 of 26 cases. No formation energy was checked against a measurement."], "members": [{"member": "Zn_Mo–H_ad in MoS₂", "note": "HSE06's gap is 2.22 eV. At the charge -1, r²SCAN+rVV10 has another shape or spin than HSE06, and rev-vdW-DF2 starts from that.", "HSE06": 0.31, "screened hybrid": 0.33, "r²SCAN+rVV10": 0.29, "rev-vdW-DF2": 0.2}, {"member": "Zn_W–H_ad in WS₂", "note": "HSE06's gap is 2.36 eV.", "HSE06": 0.22, "screened hybrid": 0.24, "r²SCAN+rVV10": 0.22, "rev-vdW-DF2": 0.12}, {"member": "Zn_W–H_ad in WSe₂", "note": "HSE06's gap is 2.08 eV. At the charge 0 the same atoms were 0.1 eV lower as another defect, in HSE06, which isn't counted.", "HSE06": 0.2, "screened hybrid": 0.22, "r²SCAN+rVV10": 0.21, "rev-vdW-DF2": 0.13}, {"member": "Zn_Mo–H_ad in MoSe₂", "note": "HSE06's gap is 1.98 eV. At the charge -1, r²SCAN+rVV10 has another shape or spin than HSE06, and rev-vdW-DF2 starts from that.", "HSE06": 0.22, "screened hybrid": 0.25, "r²SCAN+rVV10": 0.25, "rev-vdW-DF2": 0.16}, {"member": "Zn_Mo–H_ad in MoTe₂", "note": "HSE06's gap is 1.57 eV. At the charge -1, r²SCAN+rVV10 has another shape or spin than HSE06, and rev-vdW-DF2 starts from that. At the charge 0 the same atoms were 0.1 eV lower as another defect, in r²SCAN+rVV10, which isn't counted.", "HSE06": 0.06, "screened hybrid": 0.12, "r²SCAN+rVV10": 0.1, "rev-vdW-DF2": 0.05}, {"member": "Zn_B–H_ad in h-BN", "note": "HSE06's gap is 5.67 eV.", "HSE06": 1.4, "screened hybrid": 1.56, "r²SCAN+rVV10": 1.01, "rev-vdW-DF2": 1.17}, {"member": "Zn_In–H_ad in InSe", "note": "HSE06's gap is 2.27 eV. At the charge -1 the carrier is lower when spread over the cell in HSE06, where a higher state that holds it is counted. At the charge 0 the same atoms were 0.5 eV lower as another defect, in HSE06, which isn't counted. At the charge -1 the same atoms were 0.4 eV lower as another defect, in r²SCAN+rVV10's rough search, which isn't counted.", "HSE06": 1.62, "screened hybrid": 1.62, "r²SCAN+rVV10": 1.49}, {"member": "Zn_Sn–H_ad in SnS₂", "note": "HSE06's gap is 2.52 eV. At the charge 0, r²SCAN+rVV10 has another shape or spin than HSE06, and rev-vdW-DF2 starts from that. In HSE06 the charge 0 is never the lowest (negative U).", "HSE06": -0.16, "screened hybrid": -0.15, "r²SCAN+rVV10": -0.04, "rev-vdW-DF2": 0.09}], "agreement": {"margin": 0.1, "all methods": {"on_each_member's_sign": {"agree": 6, "disagree": 0, "too_close_to_tell": 2}, "on_each_pair's_order": {"agree": 15, "disagree": 0, "too_close_to_tell": 13}}, "screened hybrid against HSE06": {"on_each_member's_sign": {"agree": 7, "disagree": 0, "too_close_to_tell": 1}, "on_each_pair's_order": {"agree": 21, "disagree": 0, "too_close_to_tell": 7}, "mean_difference": 0.04, "mean_absolute_difference_as_percent_of_the_mean_size": 7.6, "mean_absolute_difference_in_changes_between_members_as_percent_of_their_mean_size": 7.2}, "r²SCAN+rVV10 against HSE06": {"on_each_member's_sign": {"agree": 6, "disagree": 0, "too_close_to_tell": 2}, "on_each_pair's_order": {"agree": 22, "disagree": 0, "too_close_to_tell": 6}, "mean_difference": -0.0425, "mean_absolute_difference_as_percent_of_the_mean_size": 17.7, "mean_absolute_difference_in_changes_between_members_as_percent_of_their_mean_size": 23.5}, "rev-vdW-DF2 against HSE06": {"on_each_member's_sign": {"agree": 5, "disagree": 0, "too_close_to_tell": 2}, "on_each_pair's_order": {"agree": 9, "disagree": 0, "too_close_to_tell": 12}, "mean_difference": -0.0471, "mean_absolute_difference_as_percent_of_the_mean_size": 32.3, "mean_absolute_difference_in_changes_between_members_as_percent_of_their_mean_size": 32.3}}}]}